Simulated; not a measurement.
{"formula": "SrV4O9", "space_group": "P4/n", "property": "thermal expansion", "method": {"name": "the quasi-harmonic approximation to first order (Grüneisen's relation), by finite displacements in r²SCAN+U", "program": "The DFT code for the forces and stresses, with our own scripts for the phonons and their sums", "known_error": "In our test of r²SCAN on 31 insulators without moments, mostly simple and all bonded in three dimensions, the mean coefficient near 300 K was typically 9% from the measured one, and nine in ten were within 20%, while the seven whose axes were compared, all uniaxial, were typically 1 × 10⁻⁶/K off along an axis and 4 at worst, which a crystal that expands more may exceed."}, "notes": ["The phonons are frozen waves at 2 special wavevectors, in supercells of up to 56 atoms, with the crystal pulled and pushed by up to 0.8%.", "The modes and the stiffness are kept as at 0 K, so above 300 K a real crystal's coefficient usually rises further than these do.", "The full quasi-harmonic approximation, which lets the crystal soften as it swells and here, as a simplification, takes each frequency as a straight line in the strain, tends to overshoot in insulators.", "The listed modes are at the volume of 0 K, and their Grüneisen parameters are for pressure from all sides. A single mode's is less sure than a group's, above all at a low frequency.", "Left out are defects, melting and other changes of phase, and any anharmonicity beyond the modes' shift with strain.", "The spins are held in their order of 0 K at every temperature, so the change of volume as that order is lost, as in Invar, is left out too, as is their heat capacity.", "Heat's excitation of an ion's low-lying d or f levels isn't calculated, so where such levels are unequally filled the axes can be far off.", "A mean coefficient is over the directions, and at one temperature unless a range is named. The bulk moduli are Reuss's bound. Those at 0 and 300 K are the static lattice's at those temperatures' volumes, so they have only the softening that comes from swelling. The modes are grouped by frequency, and their Grüneisen parameters are weighted by heat capacity. Those, the thermal pressures and any compliances are at the volume of 0 K with zero-point motion, and the mean coefficient is the thermal pressure over three times the modulus there.", "The remaining notes are on the crystal's structure and ground state.", "r²SCAN+U can choose the wrong magnetic order, or give one to a crystal that really has none.", "A U can give moments to a compound with one d electron that really has none, as it does the metal SrVO₃, and VO₂, whose ions really pair."], "caution": "Some of these results are doubtful; see the notes after them.", "values": {"mean_linear_expansion_at_300_K_1e-6_per_K": 12.8, "expansion_by_axis_at_300_K_1e-6_per_K": {"a": 2.3, "b": 2.3, "c": 34}, "thermal_pressure_by_axis_at_300_K_MPa_per_K": {"a": 1.6, "b": 1.6, "c": 1.3}, "compliances_at_0_K_per_TPa": {"S11 + S12": 5.26, "S13": -4.67, "S33": 36.6}, "mean_linear_expansion_by_temperature_1e-6_per_K": {"100 K": 6.7, "200 K": 11.1, "300 K": 12.8, "400 K": 13.5, "500 K": 13.9, "700 K": null, "1000 K": null, "1300 K": null}, "mean_linear_expansion_from_300_to_1000_K_1e-6_per_K": null, "fully_quasi_harmonic_expansion_at_300_K_1e-6_per_K": 12.8, "mean_gruneisen_parameter_at_300_K": 0.59, "mean_frequency_by_third_of_the_modes_cm-1": {"lowest": 155, "middle": 338, "highest": 699}, "gruneisen_parameter_by_third_of_the_modes": {"lowest": 0.8, "middle": 0.5, "highest": 0.2}, "part_of_mean_expansion_by_third_of_the_modes_1e-6_per_K": {"lowest": 7.8, "middle": 4.0, "highest": 0.9}, "thermal_pressure_at_300_K_MPa_per_K": 1.3, "zero_point_swelling_percent_of_volume": 0.77, "volume_at_300_K_Å3_per_atom": 13.48, "density_at_300_K_g_per_cm3": 3.83, "static_bulk_modulus_GPa": 35, "bulk_modulus_at_0_K_GPa": 35, "bulk_modulus_at_300_K_GPa": 36, "heat_capacity_at_constant_pressure_at_300_K_J_per_K_mol_atoms": 18.4, "specific_heat_at_300_K_J_per_g_K": 0.593, "calculated_wavevectors": [{"at": "M", "percent_of_zone": 50.0, "modes_as_cm-1_and_gruneisen_parameter": [[78, 0.3], [78, 0.3], [89, 0.8], [89, 0.8], [98, 1.1], [98, 1.1], [111, 0.3], [111, 0.3], [112, 0.8], [112, 0.8], [149, 0.9], [149, 0.9], [151, 1.1], [151, 1.1], [166, 1.2], [166, 1.2], [169, 0.8], [169, 0.8], [195, 1.46], [195, 1.46], [197, 1.46], [197, 1.46], [219, 0.41], [219, 0.41], [230, 1.04], [230, 1.04], [235, 0.65], [235, 0.65], [242, 1.17], [242, 1.17], [244, 0.93], [244, 0.93], [267, 1.17], [267, 1.17], [280, 0.89], [280, 0.89], [313, 0.26], [313, 0.26], [316, 0.41], [316, 0.41], [327, 0.5], [327, 0.5], [330, 0.37], [330, 0.37], [344, 0.46], [344, 0.46], [367, 0.24], [367, 0.24], [405, 0.03], [405, 0.03], [405, 0.17], [405, 0.17], [439, 0.23], [439, 0.23], [455, 0.02], [455, 0.02], [460, -0.03], [460, -0.03], [499, 0.46], [499, 0.46], [517, 0.18], [517, 0.18], [539, 0.27], [539, 0.27], [553, 0.26], [553, 0.26], [572, 0.45], [572, 0.45], [641, 0.3], [641, 0.3], [662, 0.23], [662, 0.23], [681, 0.4], [681, 0.4], [692, 0.36], [692, 0.36], [978, -0.12], [978, -0.12], [981, -0.07], [981, -0.07], [1012, -0.11], [1012, -0.11], [1012, -0.15], [1012, -0.15]]}, {"at": "A", "percent_of_zone": 50.0, "modes_as_cm-1_and_gruneisen_parameter": [[39, 0.9], [39, 0.9], [91, -0.9], [91, -0.9], [116, 0.6], [116, 0.6], [116, 1.3], [116, 1.3], [131, 1.1], [131, 1.1], [135, 1.0], [135, 1.0], [140, 1.2], [140, 1.2], [170, 1.3], [170, 1.3], [172, 1.47], [172, 1.47], [183, 0.51], [183, 0.51], [187, 1.03], [187, 1.03], [205, 0.14], [205, 0.14], [222, 0.78], [222, 0.78], [233, 0.48], [233, 0.48], [234, 1.0], [234, 1.0], [245, 1.19], [245, 1.19], [274, 1.25], [274, 1.25], [285, 0.69], [285, 0.69], [311, 0.34], [311, 0.34], [313, 0.4], [313, 0.4], [336, 0.52], [336, 0.52], [337, 0.6], [337, 0.6], [345, 0.46], [345, 0.46], [365, 0.25], [365, 0.25], [400, -0.05], [400, -0.05], [403, 0.1], [403, 0.1], [439, 0.18], [439, 0.18], [451, 0.08], [451, 0.08], [459, -0.07], [459, -0.07], [499, 0.46], [499, 0.46], [517, 0.16], [517, 0.16], [538, 0.26], [538, 0.26], [556, 0.25], [556, 0.25], [572, 0.44], [572, 0.44], [622, 0.16], [622, 0.16], [630, 0.07], [630, 0.07], [647, 0.32], [647, 0.32], [669, 0.29], [669, 0.29], [992, 0.0], [992, 0.0], [1011, -0.05], [1011, -0.05], [1019, -0.01], [1019, -0.01], [1032, -0.08], [1032, -0.08]]}]}, "measured": ["Measured: volume 13.19 Å³/atom (diffraction)."], "structure": {"origin_choice": 2, "cell": {"a": 8.352, "c": 5.331}, "sites": [["Sr", "2c", 0.25, 0.25, 0.3546], ["V", "8g", 0.0373, 0.6589, 0.1205], ["O", "2a", 0.25, 0.75, 0], ["O", "8g", 0.0065, 0.6739, 0.4171], ["O", "8g", 0.0421, 0.1426, 0.0314]], "relaxed_in": "r²SCAN+U (U = 1 eV on V)", "starting_structure": "a measured one from the Crystallography Open Database"}, "ground_state": {"method": "r²SCAN+U", "program": "dft", "energy_above_hull_meV_per_atom": 17, "magnetic_order": "antiferromagnetic", "kind_of_order_is_decided_in_this_method": false}, "notes_on_the_results": {"notes": ["As a check, a set that samples the zone more coarsely (one special wavevector, in a supercell of 56 atoms) gives a mean coefficient of 13.3 × 10⁻⁶/K and a mean Grüneisen parameter of 0.61, both at 300 K. Along an axis the two sets' coefficients differ by up to 1.0 × 10⁻⁶/K. Both sets were chosen by the learned potential PET-OMat, which gives 19.0 × 10⁻⁶/K for the mean coefficient at 300 K, on a structure that the potential relaxed and DFT didn't.", "By 700 K its length along an axis has changed by over 1.7%, beyond which this first-order theory isn't trusted. At face value, and if the crystal stays solid, its mean coefficients in 10⁻⁶/K are 14.3 at 700 K, 14.4 at 1000 K, 14.5 at 1300 K and an average of 14.0 from 300 to 1000 K, none of which is counted as a result.", "In the coarser set of wavevectors, the Grüneisen parameters of the groups of modes differ by up to 0.06, and their mean frequencies by up to 3%.", "Modes with a negative Grüneisen parameter cancel 3% of what the rest adds to the mean coefficient. In the coarser set that share is 3%.", "In DFT the crystal has no imaginary mode at the wavevectors that were calculated for these numbers, near the volume that zero-point motion gives it. It is stable throughout the zone in the learned potential PET-OMat, on a structure that the potential relaxed and DFT didn't.", "A separate calculation of its harmonic spectrum, by frozen waves, found no imaginary mode at its own wavevectors.", "The remaining notes are on the crystal's structure and ground state.", "The magnetic order is undecided, since the lowest states are too close to rank with confidence."]}, "run_times": {"this_property": ["The learned potential PET-OMat, relaxation, and quasi-harmonic phonons in supercells (28-atom unit cell): 6.7 min on 4 vCPUs (AMD EPYC).", "r²SCAN+U single point, 162 runs (spin-polarised): from 17 s (28 atoms, 72 k-points) to 3.0 min (56 atoms, 36 k-points) on 16 vCPUs, summing to 4.4 h.", "Together these used 71 vCPU-hours."]}}